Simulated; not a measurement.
{"formula": "HfZrO4", "space_group": "P-4m2", "property": "vacancy", "of": {"defect": "Zr vacancy", "charge": 0}, "method": {"name": "r²SCAN supercell, relaxed in a fixed cell", "program": "dft", "known_error": "In 25 pure metals the vacancy's energy was 0.3 eV from the measured one on average and up to 1.1 eV off, and five vacancies other than O's in compounds with a gap were 0.2 to 1.1 eV too low; no alloy or metallic compound was checked, and of magnetic compounds only two oxides, whose O vacancies were 0.3 and 0.9 eV too high."}, "notes": ["Those differ slightly, which adds to the error of any difference between the runs, and can by itself fail a check.", "It is in a supercell of 96 atoms that repeats every 10.4 Å.", "In the compound the chemical potential of Zr is at most its element's, and wherever it is lower, the vacancy costs less by as much.", "Only the neutral defect was calculated, though in a crystal with a gap a charged one may cost less.", "The values leave out spin–orbit coupling.", "The remaining notes are on the crystal's structure and ground state.", "The gap in r²SCAN is typically 20 to 30% too narrow, by our tests."], "caution": "Some of these results are doubtful; see the notes after them.", "values": {"formation_energy_with_its_atom_put_in_its_element_eV": 15.03, "the_same_with_no_atom_moved_eV": 18.21, "element_as": "ω-Zr (space group P6/mmm, lower in r²SCAN than its usual form)", "change_of_net_moment_muB": 2.0}, "structure": {"cell": {"a": 3.589, "c": 5.215}, "sites": [["Hf", "1a", 0, 0, 0], ["Zr", "1c", 0.5, 0.5, 0.5], ["O", "2g", 0, 0.5, 0.1951], ["O", "2g", 0, 0.5, 0.6979]], "relaxed_in": "r²SCAN", "starting_structure": "an ordered model of a disordered alloy, made by putting other elements into a structure from the Materials Project or the Crystallography Open Database and relaxing it with the learned potential PET-OMat"}, "ground_state": {"method": "r²SCAN", "program": "dft", "energy_above_hull_meV_per_atom": 38, "magnetic_order": "none"}, "notes_on_the_results": {"notes": ["Relaxing moves the nearest atoms: 8 O by between 1.02 Å inwards and 0.38 Å outwards. The distances that shorten by 0.4 Å or more, to under 3.6 Å, are 1 O–O from 3.27 to 1.20 Å, 2 Hf–O from 4.06 to 3.58 Å, 2 O–O from 3.27 to 2.85 Å, 2 O–O from 3.59 to 2.95 Å, 4 O–O from 3.59 to 3.15 Å and 2 O–O from 4.45 to 3.43 Å.", "The crystal's gap in r²SCAN is 4.85 eV, and the vacancy leaves 2.0 empty states in it, about 2.0 eV above the valence band.", "Many real oxides, nitrides and halides trap a hole on one or two anions beside a cation's vacancy, and a functional without exact exchange tends to spread it. So such a vacancy's empty levels may lie much deeper in the gap, and nothing here shows that it is a shallow acceptor.", "One Zr lies 7.2 Å away, about as far as the supercell reaches, yet its bond to one O, which is 5.6 Å from the defect, goes from 2.40 to 2.60 Å. So the distortion may be that of the defect and its copies together, and a lone one's may differ. A learned potential (PET-OMat) gave DFT its first guess. It also pushed the atoms around this vacancy to look for other minima, and the lowest that it reached in that way led DFT to the form that counts. Such a search can miss a still lower one. Six further starting structures for DFT had a new bond or two between the vacancy's anions. Those gave no clearly lower form. Also relaxed: the same site from a starting structure with bonded anions, 0.22 eV higher (its largest move is O's 2.16 Å and its shortest new contact is O–O at 1.21 Å); the same site from a starting structure with bonded anions, 1.07 eV higher (its largest move is O's 1.36 Å, its shortest new contact is O–O at 1.44 Å and its highest filled level lies about 0.6 eV above the valence band); the same site from a starting structure with bonded anions, 1.17 eV higher (its largest move is O's 1.55 Å, its shortest new contact is O–O at 1.46 Å and its highest filled level lies about 0.7 eV above the valence band); the same site from a starting structure with bonded anions, 1.53 eV higher; the same site from a starting structure with bonded anions, 1.99 eV higher; the same site from the undistorted crystal, 2.12 eV higher."]}, "run_times": {"this_property": ["The learned potential PET-OMat, relaxations of a supercell with a vacancy (95 atoms, 1 defect position): 2.7 min on 16 vCPUs (AMD EPYC).", "r²SCAN relaxation in a fixed cell, 14 runs (2×2×2 k-mesh): from 49 s (95 atoms, 7 steps) to 4.2 min (95 atoms, spin-polarised, 10 steps) on 16 vCPUs (AMD EPYC), summing to 33 min.", "r²SCAN single point, 25 runs (95 atoms, spin-polarised): from 34 s (2×2×2 k-mesh) to 2.7 min (3×3×3 k-mesh) on 16 vCPUs (AMD EPYC), summing to 30 min.", "r²SCAN single point, 2 runs (6 atoms): 6 s (128 k-points) and 8 s (432 k-points) on 4 vCPUs (AMD EPYC).", "r²SCAN single point (95 atoms, 2×2×2 k-mesh, spin-polarised): 3.4 min on 16 vCPUs (AMD EPYC).", "Together these used 18 vCPU-hours.", "Its runs, timed or not, include those on the perfect crystal, but not any shared ones behind its element's energy."]}}